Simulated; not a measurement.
{"formula": "C6H8ClNO", "space_group": "P2_1/c", "property": "orbital make-up of the electronic states", "method": {"name": "r²SCAN+rVV10, with Löwdin's projections of the states", "program": "our DFT code", "known_error": "In our tests on 61 crystals, our DFT code and VASP agreed within 0.05 eV on a centre and 1 point on a share nine times in ten, but another choice of orbitals often changes a share by 10 to 60% of itself, and typically moves a centre by 0.1 eV, or by 0.3 for an early metal's d and 0.7 for a metal's p."}, "notes": ["Our DFT code projects the states on free atoms' orbitals, made orthogonal by Löwdin's method, and our own script averages over energy, so counts and shares are approximate.", "A shell's centre is the mean energy of the middle 80% of its filled states, over all its element's atoms, and its marks are the means around their 10% and 90% points. Its count includes its share of the bonds, so a formally empty shell has one too.", "Energies are from the valence-band top, and states are counted down to −12 eV. A shell may have gaps between its marks, so its centre is a mean and needn't be a level. Weight in a distant band can pull a mark far out, and the centre too.", "The shares of the highest filled and the lowest empty state are means over any states that are degenerate with them. Those within 0.3 eV can differ, since a flatter band nearby can outweigh that state.", "The rest of the states lies in shells that aren't named, such as most elements' outer s, or in no orbital, as between the atoms.", "The remaining notes are on the crystal's structure and ground state.", "In a crystal of molecules, the gap in r²SCAN+rVV10 was typically 35 to 45% narrower than by G₀W₀ in our tests."], "caution": "Some of these results are doubtful; see the notes after them.", "values": {"filled_shells": {"C 2p": {"electrons_per_atom": 2.7, "centre_eV": -4.85, "lower_mark_eV": -9.1, "upper_mark_eV": -1.3}, "H 1s": {"electrons_per_atom": 0.6, "centre_eV": -5.57, "lower_mark_eV": -9.7, "upper_mark_eV": -2.4}, "O 2p": {"electrons_per_atom": 4.7, "centre_eV": -3.21, "lower_mark_eV": -7.4, "upper_mark_eV": -0.4}, "N 2p": {"electrons_per_atom": 3.5, "centre_eV": -6.63, "lower_mark_eV": -10.9, "upper_mark_eV": -2.3}, "Cl 3p": {"electrons_per_atom": 5.7, "centre_eV": -0.23, "lower_mark_eV": -0.9, "upper_mark_eV": 0.0}}, "shares_within_0.3_eV_of_the_valence_band_top_percent": {"Cl 3p": 83, "O 2p": 8, "C 2p": 5, "H 1s": 1, "N 2p": 1, "the rest": 2}, "shares_within_0.3_eV_of_the_conduction_band_bottom_percent": {"C 2p": 73, "N 2p": 21, "H 1s": 2, "Cl 3p": 1, "the rest": 4}, "shares_of_the_highest_filled_state_percent": {"Cl 3p": 76, "O 2p": 10, "C 2p": 10, "H 1s": 2, "N 2p": 1, "the rest": 1}, "shares_of_the_lowest_empty_state_percent": {"C 2p": 73, "N 2p": 21, "H 1s": 1, "Cl 3p": 1, "the rest": 4}}, "structure": {"cell": {"a": 6.8, "b": 8.109, "c": 12.509, "beta": 110.66}, "sites": [["C", "4e", 0.1396, 0.1711, 0.4942], ["C", "4e", 0.1487, 0.4005, 0.3563], ["C", "4e", 0.18, 0.1555, 0.9659], ["C", "4e", 0.197, 0.5626, 0.3407], ["C", "4e", 0.2758, 0.6687, 0.434], ["C", "4e", 0.3052, 0.6078, 0.5412], ["H", "4e", -0.0228, 0.138, 0.4429], ["H", "4e", 0.0931, 0.1833, 0.7845], ["H", "4e", 0.1778, 0.6057, 0.2557], ["H", "4e", 0.2414, 0.0895, 0.4664], ["H", "4e", 0.2846, 0.0913, 0.1363], ["H", "4e", 0.3091, 0.0967, 0.6459], ["H", "4e", 0.3166, 0.7047, 0.9233], ["H", "4e", 0.3704, 0.679, 0.6192], ["O", "4e", 0.172, 0.3473, 0.1107], ["N", "4e", 0.2555, 0.05, 0.0533], ["Cl", "4e", 0.4254, 0.0406, 0.3155]], "relaxed_in": "r²SCAN+rVV10", "starting_structure": "a measured one from the Crystallography Open Database"}, "ground_state": {"method": "r²SCAN+rVV10", "program": "our DFT code", "energy_above_hull_meV_per_atom": 200, "magnetic_order": "none"}, "notes_on_the_results": {"notes": ["What a shell has below the lowest energy that is counted, as in the 2s bands of N, O and F, is left out, so its count can be short. That limit may run through a band here, so the marks and centres of N 2p may depend on it.", "The remaining notes are on the crystal's structure and ground state.", "Another structure of this formula, a measured one (COD 7207517) in space group P2_1/c too, made of separate Cl and C₆H₈ON groups whose atoms are bonded differently, lies 37 meV per atom below the crystal."]}, "run_times": {"this_property": ["Our DFT code, r²SCAN+rVV10 single point with density of states (68 atoms, 36 k-points, 315-point k-mesh for the density of states): 86 s on 16 vCPUs (AMD EPYC)."]}}